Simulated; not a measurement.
{"formula": "Zr2(PO4)2(SO4)", "space_group": "Pc", "property": "Bader charges", "method": {"name": "r²SCAN, with Bader's analysis of the density", "program": "our DFT code", "known_error": "In our tests on over 100 crystals, our DFT code's and VASP's mean charges of an element differed by 0.01 e in the median, and by about 0.3 e at most, in perchlorates, where our DFT code's match a calculation with all the electrons."}, "notes": ["Sites are numbered by element in the order of the structure's list, and are given only where an element's atoms differ by 0.05 e or more.", "A Bader charge is not an oxidation state: in a salt it's usually smaller, and in an alloy it also counts how the atoms share the space.", "Our own script averages the atoms' charges, and gives any maximum of the density on a bond between two like atoms of a non-metal or metalloid to those atoms.", "The remaining notes are on the crystal's structure and ground state.", "The gap in r²SCAN is typically 20 to 30% too narrow, by our tests."], "structure": {"cell": {"a": 8.948, "b": 9.01, "c": 15.267, "beta": 125.39}, "sites": [["Zr", "2a", 0, 0.2111, 0], ["Zr", "2a", 0.2374, 0.213, 0.743], ["Zr", "2a", 0.5019, 0.2822, 0.511], ["Zr", "2a", 0.7382, 0.2818, 0.2414], ["P", "2a", 0.1185, 0.1377, 0.4788], ["P", "2a", 0.3362, 0.3624, 0.9813], ["P", "2a", 0.6204, 0.3668, 0.7701], ["P", "2a", 0.8407, -0.0008, 0.1227], ["S", "2a", 0.4102, 0.1386, 0.2709], ["S", "2a", 0.9055, 0.499, 0.126], ["O", "2a", 0.016, 0.0879, 0.7028], ["O", "2a", 0.0637, 0.0266, 0.9536], ["O", "2a", 0.063, 0.3998, 0.6846], ["O", "2a", 0.1713, 0.345, 0.9866], ["O", "2a", 0.1714, 0.1746, 0.5909], ["O", "2a", 0.2444, 0.1745, 0.1653], ["O", "2a", 0.2837, 0.162, 0.4741], ["O", "2a", 0.3094, 0.2616, 0.8924], ["O", "2a", 0.3534, 0.4761, 0.457], ["O", "2a", 0.4007, 0.0146, 0.8018], ["O", "2a", 0.4302, 0.2442, 0.3504], ["O", "2a", 0.4545, 0.3381, 0.7718], ["O", "2a", 0.5112, 0.3169, 0.0891], ["O", "2a", 0.5731, 0.1475, 0.2691], ["O", "2a", 0.5778, 0.3225, 0.6608], ["O", "2a", 0.6783, 0.1074, 0.5598], ["O", "2a", 0.6758, 0.4698, 0.2919], ["O", "2a", 0.737, 0.4197, 0.5484], ["O", "2a", 0.78, 0.2692, 0.8558], ["O", "2a", 0.8054, 0.1084, 0.1856], ["O", "2a", 0.8638, 0.0834, 0.0443], ["O", "2a", 0.8904, 0.4238, 0.2064], ["O", "2a", 0.9411, 0.3912, 0.0686], ["O", "2a", 0.9596, 0.236, 0.3948]], "relaxed_in": "r²SCAN", "starting_structure": "a calculated one from the Materials Project"}, "values": {"mean_charges_e": {"Zr": 2.83, "P": 3.92, "S": 4.18, "O": -1.47}, "charges_of_unlike_sites_e": {"O1": -1.5, "O2": -1.48, "O3": -1.42, "O4": -1.5, "O5": -1.52, "O6": -1.44, "O7": -1.48, "O8": -1.49, "O9": -1.5, "O10": -1.41, "O11": -1.42, "O12": -1.51, "O13": -1.51, "O14": -1.41, "O15": -1.5, "O16": -1.5, "O17": -1.5, "O18": -1.43, "O19": -1.48, "O20": -1.5, "O21": -1.5, "O22": -1.42, "O23": -1.43, "O24": -1.5}, "mean_basin_volumes_Å3": {"Zr": 10.1, "P": 2.8, "S": 3.4, "O": 17.3}}, "ground_state": {"method": "r²SCAN", "program": "our DFT code", "energy_above_hull_meV_per_atom": 0, "magnetic_order": "none"}, "notes_on_the_results": {"notes": ["The basins leave out 6% of the cell, where the density is under 0.001 electrons per bohr³."]}, "run_times": {"this_property": ["Our DFT code, r²SCAN single point with Bader charges (68 atoms, 36 k-points): 2.4 min on 16 vCPUs (Intel Xeon)."]}}